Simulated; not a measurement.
{"formula": "Si2Te2I", "space_group": "P-1", "property": "one free layer's structure and bands, and the energy to peel it off the crystal", "method": {"name": "r²SCAN+rVV10, with HSE06 for the gap that is marked so", "program": "dft", "known_error": "In our tests its exfoliation energies lay within the wide scatter of measurements for three crystals and 35% under the one measurement for a fourth, the gaps of 11 monolayers were on average a fifth narrower than tunnelling spectra give on a substrate (which itself narrows them), and the ionisation energies of three dichalcogenides were within 0.15 eV of the usual values on a substrate, so that with the narrow gaps their affinities came out 0.4 to 0.6 eV too large, while wide-gap BN's ionisation energy was 1.5 eV too small. Those tests were all without HSE06."}, "notes": ["Here k is in the reciprocal vectors of the layer's cell.", "The layer's other figures leave out spin–orbit coupling.", "The shortest contact between the crystal's layers is I–I.", "The layer was relaxed with about 14 Å of vacuum between its images, keeping its symmetry, and wasn't tested for distortions or unstable vibrations. Its cell is converged to about 0.3% by its stress, with any steps made between relaxations in fixed cells.", "The space group and the ground state are the bulk crystal's, as are the sizes of the errors in the later notes, though their warnings about the method hold for the layer too.", "The remaining notes are on the crystal's structure and ground state.", "The gap in r²SCAN+rVV10 is typically 20 to 30% too narrow, by our tests."], "caution": "Some of these results are doubtful; see the notes after them.", "structure": {"free_layer": {"layer_group_in_its_standard_setting": "p-1", "cell": {"a": 6.876, "b": 7.458, "gamma": 115.94}, "columns": ["element", "x", "y", "height_Å"], "atoms": [["Si", 0.9806, 0.787, -0.34], ["Si", 0.6616, 0.489, -0.295], ["Si", 0.3383, 0.511, 0.295], ["Si", 0.0194, 0.213, 0.34], ["Te", 0.9422, 0.0365, -1.881], ["Te", 0.2932, 0.7433, -1.349], ["Te", 0.7068, 0.2567, 1.349], ["Te", 0.0578, 0.9635, 1.881], ["I", 0.6219, 0.3803, -2.66], ["I", 0.3781, 0.6197, 2.66]], "relaxed_in": "r²SCAN+rVV10"}, "bulk_crystal": {"cell": {"a": 6.863, "b": 7.451, "c": 7.976, "alpha": 103.97, "beta": 89.78, "gamma": 115.48}, "sites": [["Si", "2i", 0.0275, 0.226, 0.0437], ["Si", "2i", 0.3429, 0.5212, 0.038], ["Te", "2i", 0.0918, 0.0396, 0.2464], ["Te", "2i", 0.2618, 0.6816, 0.8222], ["I", "2i", 0.4273, 0.7249, 0.3459]], "relaxed_in": "r²SCAN+rVV10", "starting_structure": "a calculated one from the Alexandria database"}}, "values": {"exfoliation_energy_meV_per_Å2": 12.0, "exfoliation_energy_meV_per_atom": 55, "exfoliation_energy_from_a_better_stacking_meV_per_Å2": 12.7, "layer_band_gap_eV": 1.65, "layer_gap_is_direct": false, "layer_least_direct_gap_eV": 2.1, "layer_valence_top_at": "k = (0, 0.5)", "layer_conduction_bottom_at": "k = (0.5, −0.5)", "layer_band_gap_hse06_eV": 2.09, "layer_band_gap_with_spin_orbit_eV": 1.6, "layer_ionisation_energy_eV": 5.08, "layer_electron_affinity_eV": 3.43, "layer_magnetic_order": "none", "layer_thickness_between_outermost_nuclei_Å": 5.32, "layer_strain_when_freed_percent": {"least": -0.5, "greatest": 0.4}, "layer_spacing_in_the_crystal_Å": 7.69, "shortest_contact_between_layers_Å": 3.93}, "ground_state": {"method": "r²SCAN+rVV10", "program": "dft", "energy_above_hull_meV_per_atom": 37, "magnetic_order": "none"}, "notes_on_the_results": {"notes": ["By an estimate from runs of rigid layers, the crystal would gain 0.8 meV/Å² by sliding its layers to another stacking.", "Where the edges lie is less sure than the gap, since other valleys may come close.", "In HSE06, by the DFT code, at the same positions and without spin–orbit coupling, the layer's gap is 2.09 eV, indirect by 0.47 eV. The crystal's gap in HSE06 is 1.94 eV.", "In the DFT code's r²SCAN+rVV10, the layer's gap is 1.60 eV with spin–orbit coupling and 1.65 eV without."]}, "run_times": {"this_property": ["r²SCAN+rVV10 single point, 13 runs (10 atoms): from 13 s (48 k-points) to 35 s (12 k-points, cell with vacuum) on 4 vCPUs (Intel Xeon), summing to 4.4 min.", "r²SCAN+rVV10 relaxation in a fixed cell, 5 runs (10 atoms, 12 k-points, cell with vacuum): from 8 s (5 steps) to 34 s (4 steps) on 16 vCPUs (Intel Xeon), summing to 79 s.", "r²SCAN+rVV10 single point with band energies, 6 runs (10 atoms, 12 k-points, cell with vacuum): from 10 s to 30 s (both of those: bands at 34 k-points) on 16 vCPUs, summing to 2.2 min.", "HSE06 single point with band energies, 2 runs (10 atoms): 25 s (9 k-points, bands at 8 k-points, cell with vacuum) and 27 s (48 k-points, bands at 5 k-points) on 32 vCPUs (Intel Xeon).", "r²SCAN+rVV10+SOC single point with band energies (10 atoms, 9 k-points, bands at 13 k-points, cell with vacuum): 19 s on 16 vCPUs (Intel Xeon).", "Together these used 1.8 vCPU-hours."]}}